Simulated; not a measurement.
{"formula": "C6H9N7O3", "space_group": "P-1", "property": "spin–orbit splittings at the band edges", "method": {"name": "r²SCAN with spin–orbit coupling", "program": "dft", "known_error": "In our tests on 11 semiconductors with no atom heavier than tellurium, r²SCAN's split-off energies were typically 5% under the measured ones (in Carrier and Wei, arXiv:cond-mat/0403409), while its gaps are usually too narrow, and its spin splittings have had only one test against measurement (Sakano et al., arXiv:1205.3005)."}, "notes": ["The bands, and so the gap, were made self-consistent with spin–orbit coupling, with no atom moved.", "The crystal has an inversion, which with time reversal keeps every level twofold, so no band's spins are split.", "Coordinates of k are in the reciprocal axes of the conventional cell.", "The remaining notes are on the crystal's structure and ground state.", "In a crystal of molecules, the gap in r²SCAN+rVV10 was typically 35 to 45% narrower than by G₀W₀ in our tests."], "structure": {"cell": {"a": 5.056, "b": 8.803, "c": 10.191, "alpha": 86.82, "beta": 82.25, "gamma": 86.02}, "sites": [["C", "2i", 0.0544, 0.2833, 0.0006], ["C", "2i", 0.2346, 0.0655, 0.343], ["C", "2i", 0.2906, 0.2702, 0.7528], ["C", "2i", 0.3832, 0.3675, 0.8474], ["C", "2i", 0.4083, 0.1675, 0.402], ["C", "2i", 0.4163, 0.2687, 0.6115], ["H", "2i", 0.0361, 0.1202, 0.3383], ["H", "2i", 0.0931, 0.6268, 0.7301], ["H", "2i", 0.1616, 0.5978, 0.5808], ["H", "2i", 0.2108, 0.9582, 0.4007], ["H", "2i", 0.3235, 0.042, 0.2422], ["H", "2i", 0.3047, 0.5485, 0.2778], ["H", "2i", 0.3567, 0.4825, 0.1151], ["H", "2i", 0.4134, 0.2806, 0.3527], ["H", "2i", 0.3875, 0.8819, 0.5979], ["O", "2i", 0.0578, 0.5602, 0.6617], ["O", "2i", 0.2915, 0.1846, 0.54], ["O", "2i", 0.3851, 0.6628, 0.4289], ["N", "2i", 0.0155, 0.8109, 0.0893], ["N", "2i", 0.113, 0.7362, 0.8883], ["N", "2i", 0.0945, 0.1812, 0.7862], ["N", "2i", 0.2278, 0.8889, 0.0329], ["N", "2i", 0.2545, 0.3739, 0.9709], ["N", "2i", 0.2788, 0.842, 0.9139], ["N", "2i", 0.4083, 0.5497, 0.1853]], "relaxed_in": "r²SCAN+rVV10", "starting_structure": "a measured one from the Crystallography Open Database"}, "values": {"r²SCAN_gap_without_the_coupling_eV": 2.41, "r²SCAN_gap_with_the_coupling_eV": 2.41, "valence_top_at": "zone-boundary point k = (0, 0.5, 0.5)", "conduction_bottom_at": "near k = (0.46, 0.25, −0.17)", "valence_spin_splitting_meV": 0, "valence_spin_splitting_coefficient_α_eV_Å": 0, "conduction_spin_splitting_meV": 0, "conduction_spin_splitting_coefficient_α_eV_Å": 0}, "ground_state": {"method": "r²SCAN+rVV10", "program": "dft", "energy_above_hull_meV_per_atom": 277, "magnetic_order": "none"}, "notes_on_the_results": {"notes": ["Without the coupling, neither edge is a threefold level that lies clear of the other bands, so no split-off energy is given.", "The remaining notes are on the crystal's structure and ground state.", "Its volume ends 8% smaller than in the measured structure from which it began. The calculation leaves out thermal and zero-point expansion."]}, "run_times": {"this_property": ["r²SCAN single point, 2 runs (50 atoms): 6 s (24 k-points) and 12 s (96 k-points) on 16 vCPUs (AMD EPYC).", "r²SCAN single point with band energies, 2 runs (50 atoms, 24 k-points): 8 s (bands at 22 k-points) and 31 s (bands at 70 k-points) on 16 vCPUs.", "r²SCAN+SOC single point with band energies (50 atoms, 24 k-points, with a search for the band edges over many further k-points): 35 s on 16 vCPUs (Intel Xeon).", "Together these used 25 vCPU-minutes."]}}